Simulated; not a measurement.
{"formula": "La4RhGa3", "space_group": "Pmm2", "property": "electric field gradients and quadrupole couplings", "method": {"name": "r²SCAN", "program": "dft", "known_error": "In our tests on 74 crystals, none a known magnet or with a U, 83 quadrupole couplings lay typically 10% from the measured ones, but small ones can be far off, and in four salts with nearly degenerate d orbitals Fe's Mössbauer splittings were mostly 1.6 to 3 times too large."}, "notes": ["The gradients are for atoms at rest. Vzz is the tensor's principal value of largest size. A coupling is the size of eQVzz/h, for the isotope's tabulated quadrupole moment Q (Stone, IAEA, INDC(NDS)-0833, 2021). A site's number counts its element's sites in the structure's order.", "The gradients are those of the magnetic state, whose order, uneven filling of the orbitals or slight distortion can give a site a gradient or an asymmetry that the structure's symmetry forbids. Where it makes a site's atoms differ, the largest is given. An NQR line leaves out the hyperfine field of that order, which would split it."], "caution": "Some of these results are doubtful; see the notes after them.", "values": {"sites": {"La1": {"Vzz_1e21_V_per_m2": 11.8, "asymmetry": 0.31, "isotope": "139La", "quadrupole_coupling_size_MHz": 58.8, "highest_NQR_line_MHz": 12.5}, "La2": {"Vzz_1e21_V_per_m2": 6.54, "asymmetry": 0.41, "isotope": "139La", "quadrupole_coupling_size_MHz": 32.6, "highest_NQR_line_MHz": 6.86}, "La3": {"Vzz_1e21_V_per_m2": 5.27, "asymmetry": 0.99, "isotope": "139La", "quadrupole_coupling_size_MHz": 26.3, "highest_NQR_line_MHz": 5.03}, "La4": {"Vzz_1e21_V_per_m2": 9.45, "asymmetry": 0.52, "isotope": "139La", "quadrupole_coupling_size_MHz": 47.1, "highest_NQR_line_MHz": 9.81}, "Rh": {"Vzz_1e21_V_per_m2": -9.29, "asymmetry": 0.58}, "Ga1": {"Vzz_1e21_V_per_m2": -1.25, "asymmetry": 0.32, "Vzz_axis": "along b", "isotope": "69Ga", "quadrupole_coupling_size_MHz": 5.17, "highest_NQR_line_MHz": 2.63}, "Ga2": {"Vzz_1e21_V_per_m2": -3.66, "asymmetry": 0.43, "Vzz_axis": "along b", "isotope": "69Ga", "quadrupole_coupling_size_MHz": 15.1, "highest_NQR_line_MHz": 7.79}, "Ga3": {"Vzz_1e21_V_per_m2": 2.73, "asymmetry": 0.03, "Vzz_axis": "along a", "isotope": "69Ga", "quadrupole_coupling_size_MHz": 11.3, "highest_NQR_line_MHz": 5.65}}}, "structure": {"cell": {"a": 4.281, "b": 4.544, "c": 10.98}, "sites": [["La", "1a", 0, 0, 0], ["La", "1b", 0, 0.5, 0.475], ["La", "1c", 0.5, 0, 0.7003], ["La", "1d", 0.5, 0.5, 0.2038], ["Rh", "1a", 0, 0, 0.2531], ["Ga", "1b", 0, 0.5, 0.7742], ["Ga", "1c", 0.5, 0, 0.4006], ["Ga", "1d", 0.5, 0.5, 0.9136]], "relaxed_in": "r²SCAN", "starting_structure": "a calculated one from the Alexandria database"}, "ground_state": {"method": "r²SCAN", "program": "dft", "energy_above_hull_meV_per_atom": 30, "magnetic_order": "ferromagnetic", "kind_of_order_is_decided_in_this_method": false}, "notes_on_the_results": {"notes": ["By Löwdin's projections, Ga1's p orbital along the axis of Vzz holds 0.81 electrons, and the two across it 0.76 each on average; Ga2's p orbital along the axis of Vzz holds 0.84 electrons, and the two across it 0.77 each on average; Ga3's p orbital along the axis of Vzz holds 0.71 electrons, and the two across it 0.82 each on average. These counts move charge from anions to cations, so they compare only between sites with like neighbours, and to about 0.03 electron. In our tests an imbalance of under 0.2 electron followed the gradient poorly.", "At La1, La2, La3, La4 and Rh, a coarser mesh of k-points may change the gradient by up to a quarter, or by 0.04 × 10²¹ V/m² where it is small.", "Where the asymmetry is near 1, Vzz's sign and axis say little.", "The remaining notes are on the crystal's structure and ground state.", "The magnetic order is undecided, since the lowest states are too close to rank with confidence. DFT often gives a metal weak moments that the real one lacks, so this one's may not be real."]}, "run_times": {"this_property": ["r²SCAN single point with electric field gradients, 2 runs (8 atoms, spin-polarised): 94 s (880 k-points) and 2.8 min (1,820 k-points) on 16 vCPUs (AMD EPYC).", "r²SCAN single point (8 atoms, 432 k-points, spin-polarised): 66 s on 16 vCPUs (AMD EPYC).", "Together these used 87 vCPU-minutes."]}}